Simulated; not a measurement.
{"material": "amorphous Ta₀.₇La₀.₃O₂.₂ on monolayer WSe₂", "family": "amorphous insulators on monolayer channels", "design": {"channel": "WSe2", "host": "Ta", "guest": "La", "share": 0.3, "nitrogen": 0}, "what": "one cell of amorphous Ta₀.₇La₀.₃O₂.₂", "formula": "La9Ta21O66", "method": "Quenched from the melt with the learned potential PET-MAD, which also gave the vibrations, and relaxed with its cell in r²SCAN (our DFT code). The gap with vibrations is from one snapshot, so its difference from the gap at rest is noisy. A gap is at Γ. It passes over one filled level for every 20 anions, and up to as many empty ones that are spread over fewer than ten atoms. The optical permittivity is from r²SCAN in VASP.", "check_against_measurements": {"summary": "This method failed its check, against 20 barriers for holes by photoemission on MoS₂ and WS₂ of one or more layers. A change of insulator was 1.31 eV off (root mean square), where 0.5 was allowed and predicting no change gives 1.28. The values were 1.0 eV off, and the worst, one each of TiO₂ and ZnO, 2.5 eV. Three changes of channel on silica were 0.95 eV off, against 0.57. Six conduction edges by internal photoemission were from 0.4 eV too low to 1.4 eV too high. These figures are from before hydrogen was tethered to the anions in the melt. The channel's gap, which the barrier for electrons subtracts, is unchecked, as are the density, the permittivity and the bonds.", "properties": {}}, "caveats": ["By our own rule, a cell is partly crystallised if its cations' strongest Bragg peak is over half a perfect crystal's. Glassy ones have 0.15 to 0.4 of it, and some lie between.", "The hybrid's gaps of these glasses can miss those of real films by about 2 eV either way. Silica's is 9.9 eV against a measured 8.9 (Afanas'ev and Stesmans, 2000)."], "quench_ps": 13.8, "partly_crystallised": false, "density_g_cm3": 7.472, "optical_permittivity_zz": 4.165, "gap_ev": {"r2scan": 4.017, "hse06": 5.103, "dielectric_dependent_pbe0": 5.778, "dielectric_dependent_pbe0_with_vibrations": 5.411}, "cations": {"La": {"anions_around": 7.889, "median_bond_angstrom": 2.524}, "Ta": {"anions_around": 5.81, "median_bond_angstrom": 1.973}}, "largest_force_left_ev_angstrom": 0.029, "structure_from_learned_potential": {"lattice_angstrom": [[11.112, 0.0, 0.0], [0.0, 11.112, 0.0], [0.0, 0.0, 11.112]], "sites_fractional": [["O", 0.9685, 0.816, 0.2133], ["La", 0.9552, 0.2335, 0.4315], ["O", 0.7849, 0.4453, 0.1061], ["O", 0.2074, 0.9071, 0.7868], ["Ta", 0.2861, 0.2817, 0.5523], ["O", 0.2875, 0.9327, 0.2144], ["O", 0.7136, 0.3424, 0.7348], ["Ta", 0.9431, 0.7013, 0.6977], ["O", 0.9381, 0.541, 0.72], ["O", 0.9993, 0.5851, 0.1892], ["O", 0.7112, 0.1352, 0.463], ["O", 0.7855, 0.7463, 0.7541], ["O", 0.271, 0.398, 0.976], ["O", 0.6604, 0.9459, 0.1087], ["La", 0.8919, 0.709, 0.0243], ["Ta", 0.6497, 0.8421, 0.7149], ["O", 0.0949, 0.0943, 0.2537], ["O", 0.1162, 0.2444, 0.0782], ["Ta", 0.1684, 0.516, 0.9176], ["O", 0.9838, 0.0225, 0.4623], ["O", 0.4013, 0.8705, 0.9759], ["O", 0.1778, 0.2495, 0.412], ["Ta", 0.0782, 0.6964, 0.2931], ["Ta", 0.0472, 0.9303, 0.8598], ["Ta", 0.0022, 0.971, 0.3026], ["O", 0.5317, 0.967, 0.3393], ["O", 0.008, 0.3482, 0.2572], ["O", 0.4808, 0.8693, 0.7161], ["O", 0.1105, 0.8455, 0.3822], ["O", 0.8007, 0.3724, 0.3648], ["O", 0.8878, 0.9379, 0.9567], ["O", 0.0967, 0.3549, 0.835], ["Ta", 0.3897, 0.8842, 0.3476], ["La", 0.1468, 0.937, 0.5791], ["O", 0.1654, 0.4108, 0.5858], ["Ta", 0.8807, 0.4589, 0.2402], ["O", 0.6372, 0.8515, 0.8925], ["O", 0.6836, 0.689, 0.101], ["Ta", 0.487, 0.604, 0.5409], ["O", 0.0106, 0.5244, 0.9707], ["O", 0.4203, 0.257, 0.4605], ["O", 0.1166, 0.5924, 0.4206], ["O", 0.5628, 0.2052, 0.6722], ["O", 0.3328, 0.1682, 0.9184], ["Ta", 0.7359, 0.7066, 0.4247], ["O", 0.0802, 0.1028, 0.8724], ["O", 0.7307, 0.8579, 0.3603], ["O", 0.863, 0.7159, 0.533], ["Ta", 0.6262, 0.5274, 0.0144], ["Ta", 0.6875, 0.0417, 0.3221], ["Ta", 0.1761, 0.2345, 0.9264], ["O", 0.6188, 0.7346, 0.5706], ["O", 0.4157, 0.7265, 0.4017], ["O", 0.0137, 0.745, 0.8572], ["O", 0.8502, 0.0471, 0.2649], ["La", 0.3943, 0.5684, 0.2475], ["Ta", 0.1949, 0.2721, 0.2366], ["O", 0.2494, 0.1412, 0.6349], ["La", 0.4947, 0.2351, 0.0576], ["O", 0.2141, 0.5645, 0.7606], ["Ta", 0.742, 0.0495, 0.9685], ["La", 0.8808, 0.385, 0.8597], ["O", 0.3406, 0.2067, 0.1947], ["O", 0.5735, 0.4429, 0.5612], ["Ta", 0.5423, 0.3886, 0.7256], ["La", 0.4187, 0.068, 0.7581], ["O", 0.3533, 0.5071, 0.4765], ["La", 0.3613, 0.7222, 0.8104], ["Ta", 0.7369, 0.1702, 0.6677], ["Ta", 0.571, 0.8102, 0.0512], ["O", 0.8001, 0.128, 0.8168], ["O", 0.5006, 0.5683, 0.718], ["O", 0.1339, 0.8857, 0.0212], ["O", 0.2452, 0.4295, 0.2353], ["Ta", 0.2738, 0.8252, 0.0822], ["O", 0.6975, 0.9892, 0.6605], ["O", 0.3308, 0.9548, 0.481], ["Ta", 0.2024, 0.5751, 0.5749], ["O", 0.7782, 0.1815, 0.048], ["O", 0.4511, 0.7739, 0.1733], ["O", 0.8808, 0.2376, 0.6186], ["O", 0.8221, 0.609, 0.3181], ["La", 0.5944, 0.3337, 0.3776], ["O", 0.5458, 0.442, 0.1534], ["O", 0.9762, 0.9135, 0.7088], ["O", 0.5944, 0.5908, 0.3951], ["O", 0.5546, 0.4036, 0.9063], ["O", 0.0989, 0.7136, 0.6144], ["O", 0.2461, 0.6608, 0.988], ["O", 0.6173, 0.1692, 0.2395], ["O", 0.3809, 0.3397, 0.6991], ["O", 0.5792, 0.0944, 0.9203], ["O", 0.7553, 0.5541, 0.9111], ["O", 0.5086, 0.6446, 0.971], ["O", 0.2238, 0.704, 0.2121], ["O", 0.3364, 0.6867, 0.6034]]}, "structure_after_r2scan": {"lattice_angstrom": [[11.408, -0.113, -0.565], [-0.113, 10.272, -0.088], [-0.565, -0.088, 11.611]], "sites_fractional": [["O", 0.0023, 0.8222, 0.1763], ["La", 0.9927, 0.2691, 0.4912], ["O", 0.7249, 0.4295, 0.1816], ["O", 0.2347, 0.9248, 0.7698], ["Ta", 0.3115, 0.2839, 0.5219], ["O", 0.3498, 0.9741, 0.184], ["O", 0.7305, 0.3569, 0.7242], ["Ta", 0.9483, 0.7131, 0.7029], ["O", 0.9823, 0.5483, 0.7596], ["O", 0.9655, 0.5811, 0.196], ["O", 0.7151, 0.1425, 0.4844], ["O", 0.8024, 0.7444, 0.7759], ["O", 0.2536, 0.4395, 0.9657], ["O", 0.6382, 0.9549, 0.101], ["La", 0.8772, 0.7174, 0.009], ["Ta", 0.6485, 0.8251, 0.7265], ["O", 0.0855, 0.1001, 0.2219], ["O", 0.0577, 0.2807, 0.0594], ["Ta", 0.1265, 0.5516, 0.8848], ["O", 0.0231, 0.051, 0.4397], ["O", 0.4115, 0.8793, 0.9706], ["O", 0.1942, 0.2704, 0.3819], ["Ta", 0.0967, 0.6775, 0.2699], ["Ta", 0.0966, 0.9444, 0.8376], ["Ta", 0.9975, 0.9752, 0.2843], ["O", 0.5523, 0.9255, 0.3511], ["O", 0.9815, 0.3378, 0.2774], ["O", 0.4913, 0.8853, 0.7208], ["O", 0.0795, 0.8287, 0.372], ["O", 0.8194, 0.3922, 0.4129], ["O", 0.8444, 0.9376, 0.9843], ["O", 0.092, 0.3628, 0.8423], ["Ta", 0.3994, 0.8568, 0.3193], ["La", 0.1675, 0.923, 0.5484], ["O", 0.1585, 0.3931, 0.577], ["Ta", 0.8598, 0.4677, 0.2734], ["O", 0.6229, 0.8028, 0.8946], ["O", 0.6839, 0.6724, 0.1038], ["Ta", 0.4799, 0.6031, 0.5285], ["O", 0.0138, 0.5433, 0.9868], ["O", 0.4318, 0.2488, 0.4354], ["O", 0.1257, 0.5939, 0.4142], ["O", 0.576, 0.1951, 0.6778], ["O", 0.3189, 0.1678, 0.9299], ["Ta", 0.7371, 0.6971, 0.4518], ["O", 0.0805, 0.1215, 0.8699], ["O", 0.7629, 0.873, 0.4332], ["O", 0.8428, 0.6482, 0.5725], ["Ta", 0.6228, 0.4894, 0.0297], ["Ta", 0.6967, 0.0309, 0.3548], ["Ta", 0.182, 0.2621, 0.9603], ["O", 0.6153, 0.7361, 0.5769], ["O", 0.4102, 0.6908, 0.3883], ["O", 0.0453, 0.7554, 0.8623], ["O", 0.8357, 0.0261, 0.2723], ["La", 0.3509, 0.5283, 0.1354], ["Ta", 0.1369, 0.2987, 0.223], ["O", 0.2653, 0.1294, 0.5944], ["La", 0.4641, 0.1526, 0.0945], ["O", 0.2197, 0.5776, 0.747], ["Ta", 0.7335, 0.0692, 0.9821], ["La", 0.8908, 0.3436, 0.8981], ["O", 0.2734, 0.2692, 0.1345], ["O", 0.5654, 0.4417, 0.555], ["Ta", 0.5615, 0.3889, 0.7209], ["La", 0.4143, 0.095, 0.7682], ["O", 0.3421, 0.4833, 0.5039], ["La", 0.3837, 0.7124, 0.8082], ["Ta", 0.7456, 0.1649, 0.6737], ["Ta", 0.57, 0.7947, 0.0495], ["O", 0.7832, 0.1362, 0.8356], ["O", 0.5146, 0.5808, 0.7111], ["O", 0.1595, 0.9289, 0.0033], ["O", 0.175, 0.4849, 0.2202], ["Ta", 0.2881, 0.8442, 0.0674], ["O", 0.7161, 0.9725, 0.6743], ["O", 0.3152, 0.9352, 0.4212], ["Ta", 0.1995, 0.5743, 0.5742], ["O", 0.7949, 0.2154, 0.0517], ["O", 0.4517, 0.7544, 0.1594], ["O", 0.8975, 0.2156, 0.6485], ["O", 0.8248, 0.6384, 0.3359], ["La", 0.6087, 0.3458, 0.3758], ["O", 0.513, 0.39, 0.1222], ["O", 0.9924, 0.9093, 0.7005], ["O", 0.6013, 0.5881, 0.4004], ["O", 0.5665, 0.3927, 0.887], ["O", 0.0821, 0.7065, 0.6043], ["O", 0.2492, 0.6802, 0.9792], ["O", 0.6146, 0.1557, 0.2629], ["O", 0.3994, 0.3257, 0.682], ["O", 0.5683, 0.1065, 0.932], ["O", 0.7684, 0.5051, 0.9646], ["O", 0.4968, 0.6083, 0.9834], ["O", 0.2402, 0.7466, 0.2102], ["O", 0.3331, 0.7001, 0.5921]]}, "run_times": ["r²SCAN and HSE06 on the channel in our DFT code, 2 runs (3 to 12 atoms): 24 to 45 s each on 16 vCPUs (AMD EPYC, Intel Xeon).", "melt, quench and vibrations of the glass with PET-MAD, 6 runs (96 atoms): 793 to 2,011 s each on 4 vCPUs (AMD EPYC, Intel Xeon).", "r²SCAN relaxation of the glass in our DFT code, 6 runs (96 atoms): 142 to 574 s each on 16 vCPUs (AMD EPYC, Intel Xeon).", "levels of the glass in our DFT code, once with HSE06 and twice with dielectric-dependent PBE0, 6 runs (96 atoms): 222 to 411 s each on 16 vCPUs (AMD EPYC, Intel Xeon).", "melt and quench of the film with PET-MAD, 16 runs (127 atoms): 1,519 to 6,025 s each on 4 vCPUs (AMD EPYC).", "relaxation of the sheet on the film with PET-MAD and D3, 16 runs (163 atoms): 320 to 909 s each on 4 vCPUs (AMD EPYC).", "r²SCAN+rVV10 relaxation of the stack in our DFT code, 16 runs (163 atoms): 74 to 170 s each on 16 vCPUs (AMD EPYC, Intel Xeon)."]}